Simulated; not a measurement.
{"formula": "Hf3Ni3As4", "space_group": "I-43d", "property": "effective masses", "method": {"name": "r²SCAN without spin–orbit coupling or phonons, as the bare bands' conductivity masses, averaged over each edge's carriers at 300 K", "program": "The DFT code and BoltzTraP2 26.3.1", "known_error": "We have no test on the edges of a gap that may lie between d levels, whose masses depend strongly on the functional."}, "notes": ["The distance to the next band is the least at one k-point, among the states within 0.1 eV of the edge.", "Coordinates of k are in the reciprocal axes of the conventional cell."], "structure": {"cell": {"a": 8.585}, "sites": [["Hf", "12a", 0.375, 0, 0.25], ["Ni", "12b", 0.875, 0, 0.25], ["As", "16c", 0.0802, 0.0802, 0.0802]], "relaxed_in": "r²SCAN", "starting_structure": "a calculated one from the Alexandria database"}, "values": {"electron_mass_mₑ": 0.61, "electron_density_of_states_mass_mₑ": 1.0, "effective_density_of_conduction_states_at_300_K_per_cm3": 2.5e+19, "conduction_bottom_at": "Γ", "distance_to_the_next_conduction_band_eV": 0.0, "hole_mass_mₑ": 2.4, "hole_density_of_states_mass_mₑ": 11, "effective_density_of_valence_states_at_300_K_per_cm3": 8.6e+20, "valence_top_at": "near k = (0.28, 0.28, 0)", "distance_to_the_next_valence_band_eV": 0.0}, "ground_state": {"method": "r²SCAN", "program": "dft", "energy_above_hull_meV_per_atom": 0, "magnetic_order": "none"}, "notes_on_the_results": {"notes": ["Two bands meet at the conduction bottom, to within 5 meV.", "The remaining notes are on the crystal's structure and ground state.", "At its size, the gap in r²SCAN is typically 20 to 40% too narrow, by our tests, and can be under half the real one."]}, "run_times": {"this_property": ["r²SCAN single point with band energies (20 atoms, 3×3×3 k-mesh, bands at 16 k-points): 27 s on 4 vCPUs (AMD EPYC).", "r²SCAN single point with band energies, 5 runs (20 atoms, 3×3×3 k-mesh): from 20 s (bands at 39 k-points) to 2.5 min (bands at 320 k-points) on 16 vCPUs (AMD EPYC), summing to 6.2 min.", "BoltzTraP2, band interpolation and Boltzmann transport (20 atoms, 7 bands, 311 irreducible k-points): 8 s on 4 vCPUs (Intel Xeon).", "Together these used 1.7 vCPU-hours."]}}